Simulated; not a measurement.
{"material": "amorphous Si₀.₈Hf₀.₂O₂ on monolayer MoS₂", "family": "amorphous insulators on monolayer channels", "design": {"channel": "MoS2", "host": "Si", "guest": "Hf", "share": 0.2, "nitrogen": 0}, "what": "one periodic stack of amorphous Si₀.₈Hf₀.₂O₂ and monolayer MoS₂, with two interfaces", "formula": "Hf8Mo12H8O84S24Si32", "method": "A stack is periodic, with one perfect trigonal prismatic sheet of 12 formula units between the two faces of a film of the insulator. The film was melted and quenched alone by the learned potential PET-MAD, with every mass set to 25 u, and four hydrogens on each face, which extra anions balance (two H₂O in an oxide). Restraints kept it within 21 Å, the anions apart, and each hydrogen on an anion near its face. That potential, with D3's dispersion, laid the sheet on the film and set the stack's height. Then r²SCAN+rVV10 relaxed its atoms for up to about eight steps at Γ, and r²SCAN at one other k-point lined up the sheet and the film's middle by the potentials at their atoms. The insulator's edges are medians over 6 cells of the glass alone, which PET-MAD quenched and r²SCAN relaxed. They are from PBE0 with 1/ε∞ of exact exchange, in one snapshot of PET-MAD's zero-point and 300 K vibrations. The sheet is cut from the 2H crystal, as r²SCAN+rVV10 relaxes that. Its edges are the free sheet's in HSE06, each moved as spin–orbit coupling moves r²SCAN's. The code is our DFT code, but for the crystal, the spin–orbit shifts and the glass's ε∞, which are VASP's.", "check_against_measurements": {"summary": "This method failed its check, against 20 barriers for holes by photoemission on MoS₂ and WS₂ of one or more layers. A change of insulator was 1.31 eV off (root mean square), where 0.5 was allowed and predicting no change gives 1.28. The values were 1.0 eV off, and the worst, one each of TiO₂ and ZnO, 2.5 eV. Three changes of channel on silica were 0.95 eV off, against 0.57. Six conduction edges by internal photoemission were from 0.4 eV too low to 1.4 eV too high. These figures are from before hydrogen was tethered to the anions in the melt. The channel's gap, which the barrier for electrons subtracts, is unchecked, as are the density, the permittivity and the bonds.", "properties": {}}, "caveats": ["The barriers rest on the dipoles of the film's faces, which the potential and the assumed amount of hydrogen set, and the standard errors leave that out. The potential feels no long-range field, and nothing keeps a film unpolarised. So a stack's barriers are for the film's middle, between faces whose own can differ by 2 eV. An insulator that is grown on a sheet may meet it quite differently, and its screening of the sheet's gap isn't included.", "A stack has a gap if r²SCAN gives it over 0.3 eV at its one k-point. The others are averaged in, and the mean is unsound if they are the majority.", "By our own rule, a cell is partly crystallised if its cations' strongest Bragg peak is over half a perfect crystal's. Glassy ones have 0.15 to 0.4 of it, and some lie between.", "The hybrid's gaps of these glasses can miss those of real films by about 2 eV either way. Silica's is 9.9 eV against a measured 8.9 (Afanas'ev and Stesmans, 2000).", "The quick quench leaves defects in some films, such as molecules of water, or silicon with under four anions."], "against_photoemission": "This very pair wasn't compared. In the check's SiO₂ on monolayer MoS₂, the insulator's conduction edge over the channel's valence edge is 1.41 eV above one group's measured value. In the check's SiO₂ on multilayer MoS₂, the insulator's conduction edge over the channel's valence edge is 0.97 eV above one group's measured value. This design may miss by another amount.", "this_stack": {"electron_barrier_ev": 2.496, "hole_barrier_ev": 4.372, "r2scan_gap_at_one_k_point_ev": 2.055}, "mean_of_all_stacks": {"electron_barrier_ev": 3.013, "hole_barrier_ev": 3.854, "percent_with_a_gap": 100.0}, "partly_crystallised": false, "strongest_bragg_peak_of_the_cations": 0.232, "closest_pair_across_without_hydrogen": {"atoms": "S–Si", "angstrom": 2.36}, "hydrogens_on_no_anion": 0, "oxygens_with_two_or_more_hydrogens": 0, "silicons_with_under_four_anions": 2, "quench_ps": 13.8, "structure_from_learned_potential": {"lattice_angstrom": [[11.0, 0.0, 0.0], [-5.5, 9.526, 0.0], [0.0, 0.0, 27.891]], "sites_fractional": [["Mo", 0.1831, 0.6777, 0.0576], ["S", 0.8485, 0.3442, 0.0021], ["S", 0.8484, 0.3443, 0.1137], ["Mo", 0.3493, 0.0113, 0.0572], ["S", 0.0158, 0.6782, 0.0024], ["S", 0.016, 0.677, 0.1134], ["Mo", 0.1829, 0.1781, 0.0574], ["S", 0.8493, 0.8458, 0.0031], ["S", 0.8481, 0.8439, 0.1136], ["Mo", 0.3489, 0.5106, 0.0574], ["S", 0.0152, 0.1783, 0.0022], ["S", 0.0179, 0.1791, 0.1135], ["Mo", 0.5165, 0.8444, 0.0572], ["S", 0.182, 0.5106, 0.0019], ["S", 0.1834, 0.5118, 0.1135], ["Mo", 0.5154, 0.3444, 0.0575], ["S", 0.1813, 0.0104, 0.0018], ["S", 0.1836, 0.0118, 0.1134], ["Mo", 0.6816, 0.6769, 0.0577], ["S", 0.349, 0.3445, 0.0017], ["S", 0.3494, 0.345, 0.1131], ["Mo", 0.8493, 0.0121, 0.0583], ["S", 0.5157, 0.6769, 0.0016], ["S", 0.5152, 0.6776, 0.1131], ["Mo", 0.6826, 0.1781, 0.0578], ["S", 0.349, 0.8442, 0.0014], ["S", 0.3509, 0.8455, 0.1125], ["Mo", 0.8483, 0.5101, 0.0577], ["S", 0.5166, 0.1785, 0.0018], ["S", 0.5153, 0.1779, 0.1131], ["Mo", 0.0159, 0.8446, 0.0581], ["S", 0.6824, 0.5109, 0.0018], ["S", 0.6815, 0.5104, 0.1134], ["Mo", 0.0155, 0.3447, 0.0579], ["S", 0.684, 0.0125, 0.002], ["S", 0.6815, 0.0112, 0.1136], ["O", 0.9745, 0.5029, 0.6], ["O", 0.1271, 0.6889, 0.3808], ["O", 0.7887, 0.5717, 0.6501], ["O", 0.635, 0.6884, 0.6434], ["Si", 0.5049, 0.1458, 0.6183], ["O", 0.8793, 0.6935, 0.8144], ["O", 0.8419, 0.7984, 0.8977], ["O", 0.6666, 0.102, 0.5021], ["Si", 0.3939, 0.0448, 0.3121], ["Si", 0.1153, 0.1168, 0.6789], ["Si", 0.9303, 0.7359, 0.8709], ["O", 0.3814, 0.1521, 0.5905], ["Hf", 0.0866, 0.757, 0.7924], ["Si", 0.6875, 0.9668, 0.5101], ["O", 0.1863, 0.1448, 0.7301], ["O", 0.6673, 0.2741, 0.4337], ["O", 0.9636, 0.4336, 0.4091], ["O", 0.4028, 0.3995, 0.5891], ["O", 0.2291, 0.6347, 0.5629], ["O", 0.0887, 0.6013, 0.828], ["O", 0.5225, 0.1789, 0.3374], ["O", 0.8172, 0.417, 0.8227], ["O", 0.1258, 0.9942, 0.6511], ["O", 0.2125, 0.2542, 0.643], ["O", 0.4615, 0.4139, 0.3606], ["Si", 0.6971, 0.2617, 0.4897], ["Si", 0.3727, 0.3959, 0.6464], ["O", 0.4724, 0.7934, 0.6415], ["O", 0.8934, 0.8109, 0.6062], ["O", 0.6605, 0.2815, 0.6139], ["O", 0.88, 0.2839, 0.6816], ["Si", 0.0603, 0.8801, 0.6091], ["Si", 0.8205, 0.9617, 0.7738], ["O", 0.8518, 0.5621, 0.3602], ["O", 0.471, 0.1293, 0.6758], ["O", 0.9649, 0.6239, 0.7394], ["Hf", 0.7826, 0.5123, 0.7694], ["O", 0.8666, 0.3695, 0.4982], ["Hf", 0.6783, 0.7124, 0.444], ["O", 0.1871, 0.2223, 0.2366], ["Si", 0.1813, 0.5211, 0.2995], ["Si", 0.7492, 0.6626, 0.616], ["O", 0.0009, 0.8216, 0.2159], ["O", 0.0871, 0.2334, 0.5427], ["Hf", 0.8248, 0.4123, 0.6495], ["Si", 0.2966, 0.361, 0.3613], ["Si", 0.5024, 0.6841, 0.6694], ["O", 0.9194, 0.1767, 0.2193], ["Si", 0.9874, 0.3893, 0.4612], ["O", 0.7297, 0.7187, 0.3768], ["O", 0.7133, 0.0259, 0.6495], ["O", 0.468, 0.3651, 0.6814], ["O", 0.5021, 0.0095, 0.5974], ["O", 0.7908, 0.0707, 0.7437], ["Si", 0.2627, 0.2164, 0.4514], ["O", 0.1019, 0.0888, 0.4691], ["O", 0.0524, 0.0941, 0.8965], ["O", 0.243, 0.3251, 0.4176], ["Si", 0.9139, 0.8587, 0.2553], ["O", 0.9715, 0.3908, 0.8945], ["O", 0.1457, 0.4314, 0.2494], ["O", 0.8149, 0.8424, 0.736], ["Si", 0.1883, 0.1285, 0.2823], ["O", 0.5323, 0.7155, 0.7256], ["O", 0.9576, 0.0415, 0.8065], ["O", 0.855, 0.0145, 0.5098], ["O", 0.6196, 0.8461, 0.4693], ["O", 0.2077, 0.2151, 0.3312], ["O", 0.0428, 0.6952, 0.5264], ["Si", 0.9896, 0.5421, 0.3669], ["O", 0.0354, 0.9915, 0.2843], ["Si", 0.0731, 0.2723, 0.2322], ["O", 0.5833, 0.5107, 0.4581], ["O", 0.402, 0.5573, 0.516], ["O", 0.6359, 0.8975, 0.5629], ["O", 0.6873, 0.5962, 0.5638], ["O", 0.6091, 0.3156, 0.5203], ["O", 0.2299, 0.9427, 0.7652], ["O", 0.1244, 0.7771, 0.6121], ["Si", 0.8546, 0.7124, 0.3492], ["O", 0.9109, 0.5931, 0.8957], ["Si", 0.9495, 0.4954, 0.86], ["O", 0.3634, 0.5294, 0.6631], ["O", 0.006, 0.8367, 0.3686], ["O", 0.7988, 0.8934, 0.2333], ["Si", 0.2636, 0.5588, 0.521], ["O", 0.6827, 0.8369, 0.8035], ["Si", 0.516, 0.265, 0.7095], ["O", 0.4366, 0.2129, 0.7602], ["Si", 0.2708, 0.1036, 0.7702], ["O", 0.0908, 0.8469, 0.8583], ["O", 0.1447, 0.5015, 0.4812], ["O", 0.1758, 0.8873, 0.4417], ["Hf", 0.5408, 0.3001, 0.3907], ["O", 0.281, 0.9503, 0.3529], ["O", 0.9634, 0.0965, 0.6765], ["O", 0.6355, 0.572, 0.7679], ["Hf", 0.5367, 0.4474, 0.5261], ["O", 0.445, 0.9532, 0.2827], ["O", 0.6845, 0.3577, 0.717], ["Si", 0.0014, 0.1475, 0.4961], ["O", 0.0285, 0.4904, 0.3181], ["Si", 0.152, 0.8462, 0.3857], ["O", 0.2526, 0.4693, 0.3392], ["O", 0.2874, 0.6823, 0.2886], ["O", 0.1119, 0.9744, 0.558], ["O", 0.3131, 0.0952, 0.2748], ["O", 0.4803, 0.7948, 0.2183], ["O", 0.1188, 0.3014, 0.8416], ["Si", 0.0865, 0.6464, 0.5754], ["O", 0.8606, 0.7753, 0.4707], ["Si", 0.3671, 0.8109, 0.2503], ["O", 0.2283, 0.1426, 0.8208], ["Si", 0.0898, 0.1406, 0.8414], ["O", 0.3643, 0.1752, 0.4238], ["O", 0.2541, 0.8095, 0.2131], ["Hf", 0.0479, 0.8559, 0.4941], ["O", 0.3323, 0.2741, 0.5044], ["Si", 0.5859, 0.9323, 0.6132], ["Hf", 0.2388, 0.1959, 0.5694], ["Si", 0.6583, 0.7245, 0.7588], ["O", 0.9804, 0.2398, 0.456], ["Si", 0.8334, 0.1228, 0.6882], ["O", 0.8391, 0.7283, 0.2925], ["H", 0.953, 0.7644, 0.1885], ["H", 0.1728, 0.8166, 0.222], ["H", 0.5739, 0.8248, 0.2298], ["H", 0.8356, 0.9938, 0.2255], ["H", 0.9908, 0.9949, 0.9025], ["H", 0.0231, 0.3494, 0.8801], ["H", 0.1632, 0.3624, 0.8148], ["H", 0.7699, 0.8002, 0.8784]]}, "structure_after_r2scan": {"lattice_angstrom": [[11.0, 0.0, 0.0], [-5.5, 9.526, 0.0], [0.0, 0.0, 27.891]], "sites_fractional": [["Mo", 0.251, 0.7556, 0.0706], ["S", 0.9187, 0.4211, 0.0157], ["S", 0.9149, 0.4232, 0.128], ["Mo", 0.4171, 0.0887, 0.0709], ["S", 0.0834, 0.7556, 0.0144], ["S", 0.084, 0.755, 0.1256], ["Mo", 0.2512, 0.2553, 0.0736], ["S", 0.9175, 0.9257, 0.0156], ["S", 0.9172, 0.9207, 0.1274], ["Mo", 0.4168, 0.5881, 0.0715], ["S", 0.084, 0.2562, 0.0184], ["S", 0.0847, 0.2579, 0.1315], ["Mo", 0.5838, 0.9218, 0.0703], ["S", 0.2487, 0.5861, 0.0157], ["S", 0.2528, 0.5927, 0.1279], ["Mo", 0.5832, 0.4214, 0.0715], ["S", 0.2503, 0.0913, 0.0157], ["S", 0.2509, 0.0854, 0.1278], ["Mo", 0.751, 0.756, 0.0707], ["S", 0.4146, 0.4194, 0.0162], ["S", 0.4193, 0.4237, 0.1284], ["Mo", 0.9161, 0.089, 0.0734], ["S", 0.583, 0.7537, 0.0147], ["S", 0.5851, 0.7558, 0.1265], ["Mo", 0.7504, 0.2553, 0.0715], ["S", 0.4172, 0.9225, 0.0144], ["S", 0.4182, 0.9223, 0.1261], ["Mo", 0.9168, 0.5881, 0.0705], ["S", 0.5844, 0.2559, 0.0152], ["S", 0.583, 0.2544, 0.1273], ["Mo", 0.0838, 0.9227, 0.0709], ["S", 0.7495, 0.5879, 0.0149], ["S", 0.7507, 0.5892, 0.1266], ["Mo", 0.0839, 0.4238, 0.0734], ["S", 0.7532, 0.09, 0.0156], ["S", 0.7455, 0.0866, 0.1275], ["O", 0.9775, 0.5004, 0.6043], ["O", 0.1063, 0.6703, 0.3665], ["O", 0.7719, 0.566, 0.6472], ["O", 0.6215, 0.6862, 0.6337], ["Si", 0.51, 0.1571, 0.6098], ["O", 0.8548, 0.6696, 0.8097], ["O", 0.8374, 0.7871, 0.8952], ["O", 0.6716, 0.0824, 0.4931], ["Si", 0.3692, 0.0224, 0.314], ["Si", 0.0887, 0.104, 0.6714], ["Si", 0.9149, 0.7177, 0.8658], ["O", 0.4036, 0.1886, 0.5787], ["Hf", 0.0579, 0.7268, 0.7845], ["Si", 0.6786, 0.9426, 0.505], ["O", 0.1473, 0.1051, 0.7228], ["O", 0.6648, 0.2582, 0.4286], ["O", 0.9661, 0.42, 0.4035], ["O", 0.3642, 0.3904, 0.5824], ["O", 0.2221, 0.6243, 0.5563], ["O", 0.0589, 0.573, 0.8205], ["O", 0.4975, 0.154, 0.3404], ["O", 0.7854, 0.3928, 0.8212], ["O", 0.1124, 0.0053, 0.6325], ["O", 0.1884, 0.2512, 0.6414], ["O", 0.4396, 0.386, 0.3571], ["Si", 0.6995, 0.2402, 0.4831], ["Si", 0.3484, 0.3926, 0.6401], ["O", 0.458, 0.793, 0.6351], ["O", 0.879, 0.7896, 0.5953], ["O", 0.668, 0.2869, 0.6147], ["O", 0.8692, 0.2766, 0.6834], ["Si", 0.0466, 0.8646, 0.5982], ["Si", 0.8015, 0.9425, 0.7706], ["O", 0.8293, 0.5286, 0.3575], ["O", 0.4471, 0.1248, 0.6646], ["O", 0.9241, 0.5811, 0.7322], ["Hf", 0.7478, 0.4855, 0.7682], ["O", 0.8662, 0.3554, 0.4926], ["Hf", 0.6278, 0.6535, 0.4514], ["O", 0.1683, 0.1837, 0.2295], ["Si", 0.1536, 0.4795, 0.2903], ["Si", 0.7299, 0.6455, 0.609], ["O", 0.9532, 0.7538, 0.2225], ["O", 0.0607, 0.1967, 0.5396], ["Hf", 0.8263, 0.4195, 0.6546], ["Si", 0.274, 0.3303, 0.3554], ["Si", 0.4907, 0.6825, 0.6612], ["O", 0.9001, 0.1331, 0.2183], ["Si", 0.9856, 0.3727, 0.4554], ["O", 0.6868, 0.6575, 0.3852], ["O", 0.6899, 0.0257, 0.6475], ["O", 0.4462, 0.3601, 0.6742], ["O", 0.4973, 0.0158, 0.5885], ["O", 0.7768, 0.0544, 0.7405], ["Si", 0.2461, 0.1932, 0.4482], ["O", 0.0838, 0.0606, 0.4626], ["O", 0.0468, 0.0816, 0.8928], ["O", 0.2238, 0.2965, 0.4124], ["Si", 0.8868, 0.8236, 0.2585], ["O", 0.951, 0.3692, 0.8895], ["O", 0.1235, 0.3919, 0.2402], ["O", 0.7994, 0.824, 0.7328], ["Si", 0.1713, 0.0984, 0.2769], ["O", 0.5224, 0.7101, 0.7175], ["O", 0.9336, 0.0157, 0.8054], ["O", 0.8433, 0.9807, 0.5032], ["O", 0.6014, 0.8179, 0.4671], ["O", 0.1873, 0.1852, 0.3256], ["O", 0.0226, 0.6756, 0.526], ["Si", 0.9724, 0.5152, 0.3588], ["O", 0.0252, 0.9537, 0.2821], ["Si", 0.0592, 0.2377, 0.2157], ["O", 0.551, 0.4451, 0.4596], ["O", 0.4087, 0.5675, 0.503], ["O", 0.632, 0.8942, 0.5603], ["O", 0.6578, 0.5576, 0.5606], ["O", 0.6087, 0.2758, 0.5192], ["O", 0.2018, 0.9142, 0.7573], ["O", 0.121, 0.7731, 0.6085], ["Si", 0.8178, 0.6745, 0.3542], ["O", 0.8974, 0.5772, 0.8912], ["Si", 0.925, 0.4718, 0.8557], ["O", 0.3477, 0.5301, 0.6569], ["O", 0.9652, 0.8015, 0.3756], ["O", 0.7821, 0.8691, 0.2349], ["Si", 0.2663, 0.5586, 0.5132], ["O", 0.659, 0.8188, 0.798], ["Si", 0.4891, 0.254, 0.701], ["O", 0.4035, 0.1905, 0.7503], ["Si", 0.2413, 0.0749, 0.7623], ["O", 0.0731, 0.824, 0.8487], ["O", 0.1411, 0.4841, 0.4762], ["O", 0.1482, 0.84, 0.4397], ["Hf", 0.5269, 0.2858, 0.3917], ["O", 0.2407, 0.9415, 0.3521], ["O", 0.9344, 0.0755, 0.6684], ["O", 0.6074, 0.5535, 0.7633], ["Hf", 0.5152, 0.384, 0.5284], ["O", 0.4134, 0.9143, 0.2927], ["O", 0.6553, 0.3413, 0.7132], ["Si", 0.9854, 0.1189, 0.4901], ["O", 0.0027, 0.4541, 0.3104], ["Si", 0.1206, 0.8179, 0.3825], ["O", 0.2265, 0.435, 0.3323], ["O", 0.2582, 0.6418, 0.2803], ["O", 0.1069, 0.9549, 0.5476], ["O", 0.3045, 0.0754, 0.2716], ["O", 0.4727, 0.7925, 0.2211], ["O", 0.0972, 0.2792, 0.8337], ["Si", 0.0808, 0.6352, 0.5734], ["O", 0.8174, 0.7243, 0.4739], ["Si", 0.3486, 0.7899, 0.2525], ["O", 0.206, 0.1191, 0.8131], ["Si", 0.0719, 0.12, 0.8369], ["O", 0.3536, 0.1528, 0.4252], ["O", 0.2462, 0.8101, 0.2159], ["Hf", 0.0148, 0.8231, 0.488], ["O", 0.3033, 0.251, 0.5026], ["Si", 0.5737, 0.9331, 0.6076], ["Hf", 0.2111, 0.1736, 0.5693], ["Si", 0.6381, 0.7086, 0.7533], ["O", 0.9708, 0.2191, 0.4519], ["Si", 0.8145, 0.1129, 0.6856], ["O", 0.8007, 0.7069, 0.2995], ["H", 0.8962, 0.6997, 0.1957], ["H", 0.1498, 0.7823, 0.2235], ["H", 0.5643, 0.8172, 0.2335], ["H", 0.8263, 0.9727, 0.2265], ["H", 0.9836, 0.9849, 0.9014], ["H", 0.0054, 0.3308, 0.8755], ["H", 0.1738, 0.3507, 0.8157], ["H", 0.7617, 0.7919, 0.8795]]}, "definitions": "The barrier for holes is the channel's valence edge less the insulator's, and that for electrons is the insulator's conduction edge less the channel's. By our own rule, the glass's valence edge passes over one filled level for every 20 anions, which in oxides usually puts it 0.2 to 0.7 eV under the highest, and with nitrogen can put it further. Its conduction edge passes over up to as many empty levels that are spread over fewer than ten atoms.", "run_times": ["r²SCAN and HSE06 on the channel in our DFT code, 2 runs (3 to 12 atoms): 8 to 30 s each on 16 vCPUs (AMD EPYC, Intel Xeon).", "melt, quench and vibrations of the glass with PET-MAD, 6 runs (105 atoms): 878 to 936 s each on 4 vCPUs (Intel Xeon).", "r²SCAN relaxation of the glass in our DFT code, 6 runs (105 atoms): 92 to 231 s each on 16 vCPUs (AMD EPYC, Intel Xeon).", "levels of the glass in our DFT code, once with HSE06 and twice with dielectric-dependent PBE0, 6 runs (105 atoms): 227 to 608 s each on 16 vCPUs (AMD EPYC, Intel Xeon).", "melt and quench of the film with PET-MAD, 16 runs (132 atoms): 794 to 2,226 s each on 4 vCPUs (AMD EPYC, Intel Xeon).", "relaxation of the sheet on the film with PET-MAD and D3, 16 runs (168 atoms): 414 to 734 s each on 4 vCPUs (AMD EPYC).", "r²SCAN+rVV10 relaxation of the stack in our DFT code, 16 runs (168 atoms): 65 to 199 s each on 16 vCPUs (AMD EPYC, Intel Xeon)."]}